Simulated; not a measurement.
{"formula": "Sr2ZnReO6", "space_group": "I4/m", "property": "relaxed structure and formation energy", "method": {"name": "r²SCAN", "program": "dft", "known_error": "On oxides and halides in our tests, it missed measured formation enthalpies by 0.07 eV per atom and volumes by 1% on average. Its competing phases and elements may have used any of our builds. Put on one zero, their energies agreed within 0.13 meV per atom in nine of ten, but about one magnetic run in fifty ended in another state."}, "notes": ["A learned potential took the relaxation's first steps, and DFT finished it. No distortion of lower symmetry was looked for, except any that an order of spins or orbitals brings, so the crystal may be unstable against one.", "The values with spin–orbit coupling rest on a further run, with no atom moved and the spins started along c. All the others leave it out.", "The hull is built from a list of measured and predicted phases of these elements, in the same method. Most of those were relaxed by a learned potential and then loosely by DFT, which in a few left the potential's cell as it was.", "In our tests the cohesive energies of 22 transition metals missed by 0.4 eV per atom on average, and a compound carries its elements' errors in proportion.", "A label such as O1 counts that element's sites, in the structure's order.", "The formation energy is relative to fcc Sr (ferromagnetic in r²SCAN, unlike the real metal; the moments lower that metal by about 8 meV per Sr atom), hcp Zn, hcp Re and O₂ molecules.", "Without a U, r²SCAN can turn an insulating oxide or halide with moments into a metal.", "The magnetic orders were compared without spin–orbit coupling, which is strong on Re, and can change which is lowest.", "r²SCAN can give a metal moments that are too large, or that the real one lacks, and can choose the wrong order."], "caution": "Some of these results are doubtful; see the notes after them.", "structure": {"cell": {"a": 5.538, "c": 8.071}, "sites": [["Sr", "4d", 0, 0.5, 0.25], ["Zn", "2a", 0, 0, 0], ["Re", "2b", 0, 0, 0.5], ["O", "4e", 0, 0, 0.2596], ["O", "8h", 0.219, 0.3023, 0]], "relaxed_in": "r²SCAN", "before_relaxation": {"source": "a measured one from the Crystallography Open Database", "space_group": "I4/m", "cell": {"a": 5.579, "c": 8.005}, "sites": [["Sr", "4d", 0, 0.5, 0.25], ["Zn", "2a", 0, 0, 0], ["Re", "2b", 0, 0, 0.5], ["O", "4e", 0, 0, 0.257], ["O", "8h", 0.2238, 0.2934, 0]]}}, "values": {"formation_energy_eV_per_atom": -2.403, "energy_above_hull_meV_per_atom": 19, "cohesive_energy_eV_per_atom": 5.37, "band_gap_eV": 0.0, "states_at_fermi_level_per_eV_per_atom": 0.25, "unenhanced_sommerfeld_coefficient_mJ_per_K2_per_mol_of_atoms": 0.58, "density_g_per_cm3": 7.01, "volume_Å3_per_atom": 12.38, "magnetic_order": "ferromagnetic", "kind_of_order_is_decided_in_this_method": true, "net_moment_μB_per_formula_unit": 1.0, "formation_energy_with_spin_orbit_eV_per_atom": -2.401, "band_gap_with_spin_orbit_eV": 0.0, "states_at_fermi_level_with_spin_orbit_per_eV_per_atom": 0.24, "dimensions_of_bonding": 3, "is_polar": false, "nearest_neighbours_Å": {"Re–O": 1.9, "Zn–O": 2.07, "Sr–O": 2.6}, "neighbours": {"Sr": "12 O (4 at 2.60, 4 at 2.77 and 4 at 3.05 Å) [SrO₁₂ cuboctahedron]", "Zn": "6 O (4 at 2.07 and 2 at 2.10 Å) [ZnO₆ octahedron]", "Re": "6 O (4 at 1.90 and 2 at 1.94 Å) [ReO₆ octahedron]", "O1": "1 Re at 1.94 Å, 1 Zn at 2.10 Å (Re–O–Zn 180°) and 4 Sr at 2.77 Å", "O2": "1 Re at 1.90 Å, 1 Zn at 2.07 Å (Re–O–Zn 161°) and 4 Sr (2 at 2.60 and 2 at 3.05 Å)"}, "shortest_distances_of_other_pairs_Å": {"Sr–Zn": 3.43, "Sr–Re": 3.43, "Sr–Sr": 3.92, "Zn–Re": 3.92}, "lowest_mixture_of_other_formulas": [{"formula": "Sr5Re2O12", "space_group": "R-3c", "share_of_atoms": 0.633, "formation_energy_eV_per_atom": -2.682, "structure_is_from": "the Materials Project"}, {"formula": "ZnO", "space_group": "P6_3mc", "share_of_atoms": 0.2, "formation_energy_eV_per_atom": -1.636, "structure_is_from": "the Materials Project"}, {"formula": "SrReO3", "space_group": "C2/m", "share_of_atoms": 0.167, "formation_energy_eV_per_atom": -2.375, "structure_is_by_analogy": true}], "energy_above_that_mixture_meV_per_atom": 19}, "measured": ["Measured at an unlisted temperature: a = 5.579 Å and c = 8.005 Å (European Journal of Inorganic Chemistry, page 588, 2008; COD 4031264). The relaxed volume is 0.7% smaller. In the measured cell, the relaxed fractional coordinates put every atom within 0.06 Å of its measured place.", "Measured: volume 12.46 Å³/atom (diffraction)."], "notes_on_the_results": {"notes": ["The states at the Fermi level are averaged over about 0.1 eV. Its bands overlap so little that this average may be what gives it most of them, so they and the Sommerfeld coefficient are only rough.", "Through its 12 O, Sr shares faces with 6 Sr, 4 Zn and 4 Re, and corners with 12 Sr. Through its 6 O, Zn shares faces with 8 Sr, and corners with 6 Re. Through its 6 O, Re shares faces with 8 Sr, and corners with 6 Zn.", "Another structure of this formula, one from the Materials Project in space group P2_1/c, lies 2 meV per atom below the crystal, which counts as a tie, and has nearly the same volume.", "The relaxed crystal is itself among the listed phases, one from the Materials Project, and the Materials Project or the COD lists a sample in its space group.", "A distortion to a lower symmetry strains the crystal by up to 0.4% and shifts atoms by up to 0.01 Å, which is averaged out in the structure that is given.", "It has no gap, as the valence and conduction bands overlap, by at least 0.15 eV.", "With spin–orbit coupling it has no gap, as the valence and conduction bands, of both spins together, overlap by at least 0.10 eV. Without it there is none, as they overlap by at least 0.15 eV. The two overlaps come from different k-points, so a change in them needn't all be the coupling's."]}, "run_times": {"relaxation_and_ground_state": ["r²SCAN single point, 9 runs (10 atoms): from 8 s (6×6×6 k-mesh, light settings) to 20 s (144 k-points, spin-polarised, light settings) on 4 vCPUs (AMD EPYC), summing to 1.9 min.", "r²SCAN single point, 13 runs (spin-polarised): from 7 s (10 atoms, 8×8×8 k-mesh, light settings) to 65 s (40 atoms, 128 k-points, light settings) on 16 vCPUs, summing to 4.5 min.", "r²SCAN relaxation, 5 runs (spin-polarised): from 15 s (10 atoms, 300 k-points, 7 steps) to 29 s (10 atoms, 300 k-points, 10 steps) on 16 vCPUs (AMD EPYC), summing to 1.9 min.", "r²SCAN single point (20 atoms, 100 k-points, spin-polarised, light settings): 19 s on 16 vCPUs (Intel Xeon).", "r²SCAN single point with band energies, 4 runs (10 atoms, 9×9×9 k-mesh, spin-polarised): from 15 s (bands at 19 k-points) to 25 s (bands at 476 k-points) on 16 vCPUs (AMD EPYC), summing to 79 s.", "r²SCAN single point with density of states (10 atoms, 150 k-points, 1,200-point k-mesh for the density of states, spin-polarised): 23 s on 16 vCPUs (AMD EPYC).", "r²SCAN+SOC single point with density of states (10 atoms, 150 k-points, 1,200-point k-mesh for the density of states): 2.2 min on 16 vCPUs (AMD EPYC).", "r²SCAN+SOC single point with band energies (10 atoms, 150 k-points, bands at 17 k-points): 53 s on 16 vCPUs (AMD EPYC).", "Together these used 3.2 vCPU-hours."]}}